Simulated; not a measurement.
{"formula": "Li2PbNiO4", "space_group": "Imma", "property": "magnetic ground state among collinear orders", "method": {"name": "r²SCAN+U (U = 2.4 eV on Ni)", "program": "dft", "known_error": "On oxides and halides with a U in our tests, it told rightly whether a magnet has a net moment or is an antiferromagnet in 158 of 184, missed measured ordered moments by 0.3 μB on average, and gave an order to 10 of 11 that really have none. Its competing phases and elements may have used any of our builds. Put on one zero, their energies agreed within 0.13 meV per atom in nine of ten, but about one magnetic run in fifty ended in another state."}, "notes": ["The moments are spins alone, and a site's is that within a sphere whose radius is about 0.4 of its atom's shortest bond.", "A label such as O1 counts that element's sites, in the structure's order.", "The values with spin–orbit coupling rest on a further run, with no atom moved and the spins started along c. All the others leave it out.", "In our tests on oxides of divalent Mn or Ni, the gap in r²SCAN with a U was mostly too narrow, by up to 1.8 eV."], "caution": "Some of these results are doubtful; see the notes after them.", "structure": {"cell": {"a": 6.148, "b": 6.377, "c": 8.517}, "sites": [["Li", "4a", 0, 0, 0], ["Li", "4c", 0.25, 0.25, 0.25], ["Pb", "4b", 0, 0, 0.5], ["Ni", "4d", 0.25, 0.25, 0.75], ["O", "8h", 0, 0.0202, 0.748], ["O", "8i", 0.2507, 0.25, 0.9989]], "relaxed_in": "r²SCAN+U (U = 2.4 eV on Ni)", "starting_structure": "a calculated one from the Alexandria database"}, "values": {"magnetic_order": "antiferromagnetic", "kind_of_order_is_decided_in_this_method": true, "net_moment_μB_per_formula_unit": 0.0, "site_moments_μB": {"Ni": [1.7, -1.7], "O1": [0.09, -0.09], "O2": [0.04, -0.04]}, "with_spin_orbit": {"sizes_of_spin_moments_μB": {"Ni": 1.7}}, "without_it_on_the_same_k_points": {"sizes_of_spin_moments_μB": {"Ni": 1.7}}, "list_of_orders": [{"order": "the ground state's order (spins opposed in none of the Ni–Ni pairs at 3.07 Å, all at 5.32 Å and none at 6.38 Å)", "energy_meV_per_magnetic_atom": -3.0}, {"order": "spins opposed in none of the Ni–Ni pairs at 3.07 Å, half at 5.32 Å and all at 6.38 Å", "energy_meV_per_magnetic_atom": -1.8}, {"order": "spins opposed in half of the Ni–Ni pairs at 3.07 Å, half at 5.32 Å and none at 6.38 Å", "energy_meV_per_magnetic_atom": -0.5}, {"order": "parallel spins", "energy_meV_per_magnetic_atom": 0}, {"order": "spins opposed in all of the Ni–Ni pairs at 3.07 Å, none at 5.32 Å and none at 6.38 Å", "energy_meV_per_magnetic_atom": 2.7}]}, "ground_state": {"method": "r²SCAN+U", "program": "dft", "energy_above_hull_meV_per_atom": 20}, "notes_on_the_results": {"notes": ["By their coarse meshes of k-points, the list's energies can be several meV off.", "Spins are parallel out to 3.07 Å, and opposed in all of the Ni–Ni pairs at 5.32 Å and in 4/5 at 6.14 Å. The spins form alternating (001) layers, 4.3 Å apart.", "This is the lowest state found from ten collinear starts. The list's distances and energies, per Ni, are from rougher runs with fewer k-points, on the structure relaxed from parallel spins. With the full k-points, and relaxed only where that promised a gain, this state lies 3.0 meV per Ni below parallel spins. Relaxing this order promised next to no gain, so its structure is the one to which the parallel start relaxed. The list leaves out further states, from +0.1 up."]}}